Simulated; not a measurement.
{"formula": "Ba2La(CO3)3F", "space_group": "P2_1/m", "property": "surface energy and band edges", "of": {"face": "(0 0 1)", "termination": "O, with C at 0.81 Å beneath it as cut"}, "method": {"name": "r²SCAN on a slab, with HSE06 for the band edges that are marked so", "program": "dft", "known_error": "In our tests on ten faces, ionisation energies were on average 0.4 eV off in HSE06 and 0.8 in r²SCAN, and up to 1.1 and 1.7 too low (MgO), and seven faces' affinities 0.3 and 0.4 eV off on average, and up to 0.9 and 1.2; the surface energy is untested."}, "notes": ["The band edges are the crystal's own, and leave out the face's states in the gap.", "The cut breaks 23.5 Ba–O (2.90 Å) bonds per nm², for the two new faces together.", "The slab is bare and stoichiometric. A learned potential (PET-OMat) chose its cut and starting positions, from which r²SCAN relaxed it, with its middle held. A reconstruction may have been missed.", "The remaining notes are on the crystal's structure and ground state.", "The gap in r²SCAN is typically 20 to 30% too narrow, by our tests."], "values": {"surface_energy_J_per_m2": 0.6, "ionisation_energy_eV": 5.97, "electron_affinity_eV": 1.16, "ionisation_energy_hse06_eV": 6.87, "electron_affinity_hse06_eV": 0.27, "gap_at_face_eV": 4.24, "filled_surface_states_above_valence_top_eV": 0.57, "tensile_surface_stress_averaged_over_directions_N_per_m": -0.2, "outer_atoms_move_out_from_slab_middle_A": {"O": -0.35}}, "structure": {"cell": {"a": 6.656, "b": 5.118, "c": 13.144, "beta": 102.64}, "sites": [["Ba", "2e", 0.2152, 0.25, 0.4251], ["Ba", "2e", 0.2742, 0.25, 0.0835], ["La", "2e", 0.2262, 0.25, 0.7384], ["C", "2e", 0.6681, 0.25, 0.372], ["C", "2e", 0.7459, 0.25, 0.0718], ["C", "2e", 0.7856, 0.25, 0.7734], ["O", "2e", 0.611, 0.25, 0.799], ["O", "2e", 0.8083, 0.25, 0.3171], ["O", "2e", 0.8664, 0.25, 0.0086], ["O", "4f", 0.1221, 0.5338, 0.2375], ["O", "4f", 0.3215, 0.5322, 0.8989], ["O", "4f", 0.4016, 0.5309, 0.6039], ["F", "2e", 0.9814, 0.25, 0.5711]], "relaxed_in": "r²SCAN", "starting_structure": "a calculated one from the Materials Project", "slab": {"atoms": 64, "thickness_A": 25.7, "surface_cell": {"a": 5.12, "b": 6.66, "gamma": 90.0}}}, "ground_state": {"method": "r²SCAN", "program": "dft", "energy_above_hull_meV_per_atom": 0, "magnetic_order": "none"}, "notes_on_the_results": {"notes": ["Another cut of this face gives 0.52 J/m²."]}, "run_times": {"this_property": ["The learned potential PET-OMat, first guess at the structure, which DFT may not use (32 atoms): 10 s on 4 vCPUs (Intel Xeon).", "The learned potential PET-OMat, screening and relaxations of candidate slabs, 4 runs: from 2.0 min (at most 128 atoms, 1 face) to 18 min (at most 128 atoms, 13 faces) on 16 vCPUs, summing to 35 min.", "r²SCAN relaxation in a fixed cell, 10 runs (cell with vacuum): from 13 s (32 atoms, 12 k-points, 5 steps) to 3.1 min (192 atoms, 3 k-points, 6 steps) on 16 vCPUs, summing to 12 min.", "r²SCAN single point, 11 runs (cell with vacuum): from 24 s (64 atoms, 16 k-points) to 2.1 min (192 atoms, 4 k-points) on 16 vCPUs, summing to 9.6 min.", "r²SCAN single point, 7 runs: from 14 s (32 atoms, 32 k-points) to 59 s (32 atoms, 16 k-points, cell with vacuum) on 4 vCPUs (Intel Xeon), summing to 3.7 min.", "r²SCAN single point with band energies, 5 runs (cell with vacuum): from 55 s (64 atoms, 16 k-points, bands at 22 k-points) to 4.0 min (192 atoms, 4 k-points, bands at 11 k-points) on 16 vCPUs (Intel Xeon), summing to 11 min.", "r²SCAN single point with band energies, 2 runs (32 atoms, bands at 1 k-point): 19 s (12 k-points) and 22 s (18 k-points) on 4 vCPUs (Intel Xeon).", "HSE06 single point with band energies (32 atoms, 12 k-points, bands at 3 k-points): 25 s on 16 vCPUs (AMD EPYC).", "HSE06 single point, 5 runs (cell with vacuum): from 29 s (32 atoms, 6 k-points) to 2.6 min (128 atoms, 2 k-points) on 16 vCPUs (Intel Xeon), summing to 7.2 min.", "Together these used 21 vCPU-hours.", "These runs were for 5 cuts of its faces together."]}}